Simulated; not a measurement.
{"property": "XPS core-level shifts at a defect", "host": "monoclinic HfO₂", "formula": "HfO2", "space_group": "P2_1/c", "defect": "Ca on a site of Hf next to Ta on a site of Hf", "symbol": "Ca_Hf–Ta_Hf(-1)", "charge": -1, "series": ["Core-level shifts of Ca in monoclinic HfO₂", "Core-level shifts of Ta in monoclinic HfO₂", "Core-level shifts of the host's atoms around a guest on a site of Hf next to Ta on a site of Hf in monoclinic HfO₂"], "method": "Every value is calculated by DFT, and not measured, in the plane-wave PAW program VASP 6.6.1. The cell has 144 sites, on a lattice from r²SCAN in our DFT code, with one mean-value k-point, a cutoff of 410 eV and the PAW files Ca_sv, Hf_sv_GW, O and Ta_pv. The start is the lowest state of this charge in an earlier search of many sites, shapes and spins, in r²SCAN and HSE06. Its relaxation is in the meta-GGA r²SCAN, as a closed shell. That state's bonds, charges and core levels are used to choose at most three atoms, within 5.5 Å of the defect. On that structure, r²SCAN, the screened hybrid HSE06 and the GGA PBEsol give each one's binding energy as the difference of two total energies (ΔSCF), without and with a whole core hole. Its electron leaves the cell, the valence electrons relax, and the atoms and the other core electrons are held. The hole has no spin, and there is no spin–orbit coupling. Such an energy holds a constant of the PAW file, so only its shift is given, from a reference in the same supercell. Our own code aligns each cell with the perfect one by its far atoms' core levels, and takes out the potential of a charged defect's images, as Kumagai and Oba's point charges (Phys. Rev. B 89, 195205) in the crystal's calculated static permittivity. Bader charges are from critic2, with the smooth valence density summed in the whole density's basins, so they can differ from all-electron ones. The warm-ups start from neutral atoms' density, which in a charged cell draws a harmless warning from VASP's mixer (BRMIX).", "definitions": "A positive shift is to a higher binding energy. It's that between two peaks of one sample, with one Fermi level, in the limit of few defects. A defect that moves the Fermi level also moves all the peaks together, which isn't counted. A charged defect's own potential is counted, with no screening by free carriers or by a nearby defect of the other sign. The initial-state part is from the Kohn–Sham core level in the ground state, and the screening part is the rest, which is negative where the electrons screen the hole better than at the reference. The final state is the one that an SCF with a closed shell reached, and there are no satellites, widths or intensities. Few atoms lie beside a dilute defect, so a shift doesn't show that its peak could be seen. A small v is a vacancy.", "lab_check": "This method missed its lab check, whose mark was a mean miss of 25%. On 36 shifts of a host's atom with one or two known bonds changed, r²SCAN's mean miss was 0.63 eV, or 56% of the measured shifts' mean size (59% in HSE06 and 52% in PBEsol). Of the 34 that were measured at 0.3 eV or more, it gave 33 the right sign and 1 almost no shift, but it gave the smaller shift of Si–H in silicon the wrong sign. All are lines of O, C, Si, Ge or As, so no metal's line was checked, and none was measured at a lone defect in a bulk crystal. They are of the same bond at a surface, at an interface or in a film, where its strain, screening and charge differ. Our shift was too large in 13 of the 14 where our defect was charged (mostly O–H), and too small in 15 of the 22 where it was neutral. On 6 shifts between two forms of a guest, mostly in heavily doped or implanted samples, r²SCAN's mean miss was 2.55 eV (89%), with every sign right. Most of that miss is from two shifts in SiO₂ between forms of opposite charge, which it made about 2.5 times too large.", "known_error": "In our tests in r²SCAN, a cell about twice as large moved 35 shifts at 16 charged defects by a mean 0.02 eV (1.5% of their mean size) and at most 0.08, and 12 shifts at 6 neutral ones by a mean 0.04 eV (6%) and at most 0.15, at a deep defect in silicon. A cutoff of 600 eV with harder PAW files for the light elements moved 20 shifts by a mean 0.01 eV (0.7%). Like atoms' core levels in the perfect cells differ by up to 0.04 eV, and mostly by under 0.01, so a shift of under 0.1 eV means little. Searching 61 defects again, with three times the random moves, found a lower state at 7 of their 183 stable charges (4%).", "notes": ["In our test on one pair of gas molecules, the frozen core of this PAW file for Ta made the Ta 4f shift 16% larger than all-electron ΔSCF's in PySCF."], "lines": [{"line": "Ca 2p", "atom": "Ca1", "which": "the defect's own Ca", "neighbours_in_r²SCAN": "7 O at 2.20 to 2.40 Å", "Bader_charge_in_r²SCAN_e": 1.57, "against": "the line of Ca_Hf(-2) in the same crystal", "shift_eV": {"r²SCAN": 0.33, "HSE06": 0.34, "PBEsol": 0.32}, "agreement_between_methods": "The three methods agree on the sign. They span 0.02 eV, or 6% of their mean size.", "parts_in_r²SCAN_eV": {"initial_state": 0.33, "screening": 0.0}, "alignment_and_images_included_in_r²SCAN_eV": 0.14, "reference_sites_in_r²SCAN": [{"neighbours": "7 O at 2.20 to 2.40 Å", "Bader_charge_e": 1.56}]}, {"line": "Ta 4f", "atom": "Ta2", "which": "the defect's own Ta", "neighbours_in_r²SCAN": "7 O at 1.90 to 2.24 Å", "Bader_charge_in_r²SCAN_e": 2.92, "against": "the line of Ta_Hf(+1) in the same crystal", "shift_eV": {"r²SCAN": -0.6, "HSE06": -0.61, "PBEsol": -0.58}, "agreement_between_methods": "The three methods agree on the sign. They span 0.03 eV, or 5% of their mean size.", "parts_in_r²SCAN_eV": {"initial_state": -0.62, "screening": 0.02}, "alignment_and_images_included_in_r²SCAN_eV": -0.43, "reference_sites_in_r²SCAN": [{"neighbours": "7 O at 1.94 to 2.21 Å", "Bader_charge_e": 2.94}]}, {"line": "O 1s", "atom": "O4", "which": "the O whose bonds the defect changes most, or one of several such, which is on or near a site of its own, 2.0 Å from the nearest part of the defect", "neighbours_in_r²SCAN": "1 Ta at 1.96 Å, 1 Hf at 2.01 Å and 1 Ca at 2.21 Å", "Bader_charge_in_r²SCAN_e": -1.24, "against": "the line of O on the same kind of site in the perfect crystal", "shift_eV": {"r²SCAN": -0.28, "HSE06": -0.28, "PBEsol": -0.28}, "shift_from_the_mean_line_of_all_its_sites_eV": {"r²SCAN": -0.52, "HSE06": -0.54, "PBEsol": -0.52}, "agreement_between_methods": "The three methods agree on the sign. They span 0.00 eV, or 0% of their mean size.", "parts_in_r²SCAN_eV": {"initial_state": -0.21, "screening": -0.07}, "alignment_and_images_included_in_r²SCAN_eV": -0.3, "reference_sites_in_r²SCAN": [{"share": 0.5, "neighbours": "4 Hf at 2.14 to 2.25 Å", "Bader_charge_e": -1.35, "shift_from_the_mean_eV": 0.24}, {"is_this_atom's": true, "share": 0.5, "neighbours": "3 Hf at 2.04 to 2.14 Å", "Bader_charge_e": -1.29, "shift_from_the_mean_eV": -0.24}]}], "structure_in_r²SCAN": {"shape": "One Ca lies on a 7-fold site of Hf, with 7 O at 2.20 to 2.40 Å. One Ta lies on a 7-fold site of Hf, with 7 O at 1.90 to 2.24 Å. Those two atoms are 3.29 Å apart.", "largest_force_eV_per_Å": 0.03, "triplet_above_the_closed_shell_at_this_structure_and_k_point_eV": 4.37, "nearest_and_most_shifted_atoms": {"columns": "atom, x, y and z (Å from the defect's middle), Bader charge (e), and initial-state shift (eV; Ca 2p, Hf 4f, O 1s and Ta 4f) from its own site in the perfect crystal, or for one of the defect's own atoms from its reference", "rows": ["Ca1 -1.213 0.201 -1.096 +1.57 +0.33", "Ta2 1.213 -0.200 1.097 +2.92 -0.62", "O3 -0.334 0.896 0.994 -1.22 +0.04", "O4 0.692 -0.842 -0.676 -1.24 -0.21", "O5 0.094 -1.651 1.793 -1.26 +0.35", "O6 1.910 1.255 2.478 -1.34 +0.00", "O7 2.902 -1.269 0.185 -1.34 -0.21", "O8 -0.019 1.900 -1.820 -1.28 -0.88", "O9 2.351 -1.192 2.703 -1.34 +0.07", "O10 2.320 1.348 -0.080 -1.35 -0.11", "O11 -1.941 -1.320 -2.600 -1.34 -0.65", "O12 -2.842 1.442 0.014 -1.35 -0.59", "O13 -2.384 -1.392 0.166 -1.33 -0.48", "O14 -2.427 1.369 -2.799 -1.35 -0.64", "Hf15 -3.430 -2.331 -1.518 +2.65 -0.25", "Hf16 0.828 -2.342 3.720 +2.65 -0.06", "Hf17 -0.767 2.411 -3.660 +2.64 -0.37", "Hf18 1.672 2.847 -1.534 +2.62 -0.40"]}, "references": {"Ca_Hf(-2)": "One Ca lies on a 7-fold site of Hf, with 7 O at 2.20 to 2.40 Å.", "Ta_Hf(+1)": "One Ta lies on a 7-fold site of Hf, with 7 O at 1.94 to 2.21 Å."}, "primitive_cell_Å": ["5.1136 0.0000 -0.0068", "0.0000 5.1816 0.0000", "-0.8647 0.0000 5.2237"], "supercell_matrix": [[-1, 2, -1], [1, 2, 1], [2, -1, -1]], "nearest_image_Å": 12.4}, "run_times": ["r²SCAN relaxation in VASP, with core levels and a triplet's single point, 3 runs (144 atoms): 676 to 930 s each on 16 vCPUs (AMD EPYC, Intel Xeon).", "r²SCAN relaxation of the perfect cell in VASP, with core levels and Bader charges (144 atoms): 341 s on 16 vCPUs (AMD EPYC).", "r²SCAN single point in VASP, and its Bader charges in critic2, 4 runs (144 atoms): 248 to 336 s each on 16 vCPUs (AMD EPYC, Intel Xeon).", "r²SCAN single points without a core hole and with each, in VASP, from a semilocal warm-up, 4 runs (144 atoms): 543 to 891 s each on 16 vCPUs (AMD EPYC).", "HSE06 single point without a core hole, in VASP, from a semilocal warm-up, 4 runs (144 atoms): 1,096 to 1,951 s each on 16 vCPUs (AMD EPYC, Intel Xeon).", "HSE06 single point with a core hole, in VASP, from a semilocal warm-up, 7 runs (144 atoms): 1,126 to 2,142 s each on 16 vCPUs (AMD EPYC, Intel Xeon).", "PBEsol single points without a core hole and with each, in VASP, from a semilocal warm-up, 4 runs (144 atoms): 313 to 810 s each on 16 vCPUs (AMD EPYC, Intel Xeon).", "PBEsol single point without a core hole, in VASP, from a semilocal warm-up (144 atoms): 222 s on 16 vCPUs (AMD EPYC)."]}